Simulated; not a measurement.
{"series": "A free film of a compound in the phase non-polar orthorhombic (Pbcn) with (100) faces, 4 layers of cations thick, at its crystal's own lattice, bare", "what_changes": "the compound", "about": "These values are gathered from the members' own records, and the series may have further members that aren't given here. A pair of members is compared in the methods that have both. The methods disagree on it if two put it in opposite orders, each by more than any stated margin, and it's otherwise too close to tell if one is within that margin. Signs are counted likewise. A percentage is null where the mean size is within the margin. Agreement between methods doesn't show that they're right.", "quantities": [{"quantity": "the mean surface energy of its two faces, in J/m²", "methods_and_checks": ["Single points, in VASP unless another code is named, on r²SCAN+rVV10 structures that the learned potential PET-MAD searched, at 0 K with static nuclei. One-shot HSE06 is HSE06's energy and levels on r²SCAN+rVV10's orbitals, without self-consistency. r²SCAN+rVV10's bare surface energies, as means over Wulff shapes, against 17 measured on oxides, nearly all by calorimetry on powders: 28% off on average (our mark is 25%), and 7 are too large in size; the changes between them are 79% off (mark 50%), and 37 of 49 go the right way. This missed our marks. The measurements disagree too: monoclinic ZrO2 has 3.45 J/m² by its heat of solution (Radha et al., 2009), and 1.93 by that of adsorbing water (Drazin and Castro, 2015). r²SCAN+rVV10's shifts of the outer atoms, against 18 from diffraction on TiO2, Al2O3, MgO and ZnO: 64% off on average (our mark is 40%), and 12 are too large in size; 16 of 18 have the right sign. This missed our marks. A search with twice the effort, from another seed, found a lower form, by over 0.02 J/m², in 0 of 40 bare films that keep their phase. The largest gain was 0.00 J/m², or 0% of their mean surface energy. The records give the forms so found, but a film with no such start may have missed as much."], "members": [{"member": "HfO2", "note": "A film that we count as having left this phase is 0.12 J/m² lower in r²SCAN+rVV10. Any faces with which it leaves its phase are passed over, so its faces needn't be those that it has at other thicknesses.", "r²SCAN+rVV10": 2.341, "r²SCAN": 2.113, "PBEsol": 1.928, "LDA": 2.123, "one-shot HSE06": 1.946, "HSE06": 1.938}, {"member": "ZrO2", "note": "It has left its phase, as it was cut. ZrO2's free Pbcn crystal isn't quite a minimum in r²SCAN+rVV10. "}, {"member": "Hf0.5Zr0.5O2", "note": "A film that we count as having left this phase is 0.25 J/m² lower in r²SCAN+rVV10. Any faces with which it leaves its phase are passed over, so its faces needn't be those that it has at other thicknesses.", "r²SCAN+rVV10": 2.252, "r²SCAN": 2.032, "PBEsol": 1.856, "LDA": 2.055, "one-shot HSE06": 1.884, "HSE06": 1.879}], "agreement": {"margin": 0.02, "all methods": {"on_each_member's_sign": {"agree": 2, "disagree": 0}, "on_each_pair's_order": {"agree": 1, "disagree": 0}}, "r²SCAN against r²SCAN+rVV10": {"on_each_member's_sign": {"agree": 2, "disagree": 0}, "on_each_pair's_order": {"agree": 1, "disagree": 0}, "mean_difference": -0.224, "mean_absolute_difference_as_percent_of_the_mean_size": 9.8, "mean_absolute_difference_in_changes_between_members_as_percent_of_their_mean_size": 9.0}, "PBEsol against r²SCAN+rVV10": {"on_each_member's_sign": {"agree": 2, "disagree": 0}, "on_each_pair's_order": {"agree": 1, "disagree": 0}, "mean_difference": -0.404, "mean_absolute_difference_as_percent_of_the_mean_size": 17.6, "mean_absolute_difference_in_changes_between_members_as_percent_of_their_mean_size": 19.1}, "LDA against r²SCAN+rVV10": {"on_each_member's_sign": {"agree": 2, "disagree": 0}, "on_each_pair's_order": {"agree": 1, "disagree": 0}, "mean_difference": -0.207, "mean_absolute_difference_as_percent_of_the_mean_size": 9.0, "mean_absolute_difference_in_changes_between_members_as_percent_of_their_mean_size": 23.6}, "one-shot HSE06 against r²SCAN+rVV10": {"on_each_member's_sign": {"agree": 2, "disagree": 0}, "on_each_pair's_order": {"agree": 1, "disagree": 0}, "mean_difference": -0.382, "mean_absolute_difference_as_percent_of_the_mean_size": 16.6, "mean_absolute_difference_in_changes_between_members_as_percent_of_their_mean_size": 30.3}, "HSE06 against r²SCAN+rVV10": {"on_each_member's_sign": {"agree": 2, "disagree": 0}, "on_each_pair's_order": {"agree": 1, "disagree": 0}, "mean_difference": -0.388, "mean_absolute_difference_as_percent_of_the_mean_size": 16.9, "mean_absolute_difference_in_changes_between_members_as_percent_of_their_mean_size": 33.7}}}, {"quantity": "the film's energy over the compound's usual crystal, in meV per cation", "methods_and_checks": ["Single points, in VASP unless another code is named, on r²SCAN+rVV10 structures that the learned potential PET-MAD searched, at 0 K with static nuclei. One-shot HSE06 is HSE06's energy and levels on r²SCAN+rVV10's orbitals, without self-consistency. r²SCAN+rVV10's bare surface energies, as means over Wulff shapes, against 17 measured on oxides, nearly all by calorimetry on powders: 28% off on average (our mark is 25%), and 7 are too large in size; the changes between them are 79% off (mark 50%), and 37 of 49 go the right way. This missed our marks. The measurements disagree too: monoclinic ZrO2 has 3.45 J/m² by its heat of solution (Radha et al., 2009), and 1.93 by that of adsorbing water (Drazin and Castro, 2015). r²SCAN+rVV10's shifts of the outer atoms, against 18 from diffraction on TiO2, Al2O3, MgO and ZnO: 64% off on average (our mark is 40%), and 12 are too large in size; 16 of 18 have the right sign. This missed our marks. A search with twice the effort, from another seed, found a lower form, by over 0.02 J/m², in 0 of 40 bare films that keep their phase. The largest gain was 0.00 J/m², or 0% of their mean surface energy. The records give the forms so found, but a film with no such start may have missed as much."], "members": [{"member": "HfO2", "note": "A film that we count as having left this phase is 0.12 J/m² lower in r²SCAN+rVV10. Any faces with which it leaves its phase are passed over, so its faces needn't be those that it has at other thicknesses.", "r²SCAN+rVV10": 1205.6, "r²SCAN": 1072.2, "PBEsol": 1027.0, "LDA": 1169.0, "one-shot HSE06": 967.5, "HSE06": 963.9}, {"member": "ZrO2", "note": "It has left its phase, as it was cut. ZrO2's free Pbcn crystal isn't quite a minimum in r²SCAN+rVV10. ", "r²SCAN+rVV10": 926.5, "r²SCAN": 820.3, "PBEsol": 782.9, "LDA": 915.8, "one-shot HSE06": 788.6, "HSE06": 787.6}, {"member": "Hf0.5Zr0.5O2", "note": "A film that we count as having left this phase is 0.25 J/m² lower in r²SCAN+rVV10. Any faces with which it leaves its phase are passed over, so its faces needn't be those that it has at other thicknesses.", "r²SCAN+rVV10": 1174.1, "r²SCAN": 1047.9, "PBEsol": 1005.0, "LDA": 1145.7, "one-shot HSE06": 954.4, "HSE06": 953.6}], "agreement": {"margin": 3.0, "all methods": {"on_each_member's_sign": {"agree": 3, "disagree": 0}, "on_each_pair's_order": {"agree": 3, "disagree": 0}}, "r²SCAN against r²SCAN+rVV10": {"on_each_member's_sign": {"agree": 3, "disagree": 0}, "on_each_pair's_order": {"agree": 3, "disagree": 0}, "mean_difference": -122.0, "mean_absolute_difference_as_percent_of_the_mean_size": 11.1, "mean_absolute_difference_in_changes_between_members_as_percent_of_their_mean_size": 9.7}, "PBEsol against r²SCAN+rVV10": {"on_each_member's_sign": {"agree": 3, "disagree": 0}, "on_each_pair's_order": {"agree": 3, "disagree": 0}, "mean_difference": -164.0, "mean_absolute_difference_as_percent_of_the_mean_size": 14.9, "mean_absolute_difference_in_changes_between_members_as_percent_of_their_mean_size": 12.5}, "LDA against r²SCAN+rVV10": {"on_each_member's_sign": {"agree": 3, "disagree": 0}, "on_each_pair's_order": {"agree": 3, "disagree": 0}, "mean_difference": -25.2, "mean_absolute_difference_as_percent_of_the_mean_size": 2.3, "mean_absolute_difference_in_changes_between_members_as_percent_of_their_mean_size": 9.3}, "one-shot HSE06 against r²SCAN+rVV10": {"on_each_member's_sign": {"agree": 3, "disagree": 0}, "on_each_pair's_order": {"agree": 3, "disagree": 0}, "mean_difference": -199.0, "mean_absolute_difference_as_percent_of_the_mean_size": 18.0, "mean_absolute_difference_in_changes_between_members_as_percent_of_their_mean_size": 35.9}, "HSE06 against r²SCAN+rVV10": {"on_each_member's_sign": {"agree": 3, "disagree": 0}, "on_each_pair's_order": {"agree": 3, "disagree": 0}, "mean_difference": -200.0, "mean_absolute_difference_as_percent_of_the_mean_size": 18.2, "mean_absolute_difference_in_changes_between_members_as_percent_of_their_mean_size": 36.8}}}, {"quantity": "the film's gap, in eV", "methods_and_checks": ["Single points, in VASP unless another code is named, on r²SCAN+rVV10 structures that the learned potential PET-MAD searched, at 0 K with static nuclei. One-shot HSE06 is HSE06's energy and levels on r²SCAN+rVV10's orbitals, without self-consistency. The crystals' ionisation energies in HSE06, one-shot or self-consistent, against 9 from photoemission on oxides and GaN: 7% off on average (our mark is 10%), and 3 are too large in size; the changes between them are 71% off (mark 50%), and 24 of 27 go the right way. This missed our marks. A search with twice the effort, from another seed, found a lower form, by over 0.02 J/m², in 0 of 40 bare films that keep their phase. The largest gain was 0.00 J/m², or 0% of their mean surface energy. The records give the forms so found, but a film with no such start may have missed as much. One-shot gaps are wider than self-consistent ones by 10% in TiO2, 32% in CeO2, and within 5% of them in our other compounds that had both."], "members": [{"member": "HfO2", "note": "A film that we count as having left this phase is 0.12 J/m² lower in r²SCAN+rVV10. Any faces with which it leaves its phase are passed over, so its faces needn't be those that it has at other thicknesses.", "r²SCAN+rVV10": 4.46, "one-shot HSE06": 5.55, "HSE06": 5.47}, {"member": "ZrO2", "note": "It has left its phase, as it was cut. ZrO2's free Pbcn crystal isn't quite a minimum in r²SCAN+rVV10. ", "r²SCAN+rVV10": 4.02, "one-shot HSE06": 5.18, "HSE06": 5.07}, {"member": "Hf0.5Zr0.5O2", "note": "A film that we count as having left this phase is 0.25 J/m² lower in r²SCAN+rVV10. Any faces with which it leaves its phase are passed over, so its faces needn't be those that it has at other thicknesses.", "r²SCAN+rVV10": 4.5, "one-shot HSE06": 5.58, "HSE06": 5.5}], "agreement": {"margin": 0.05, "all methods": {"on_each_member's_sign": {"agree": 3, "disagree": 0}, "on_each_pair's_order": {"agree": 2, "disagree": 0, "too_close_to_tell": 1}}, "one-shot HSE06 against r²SCAN+rVV10": {"on_each_member's_sign": {"agree": 3, "disagree": 0}, "on_each_pair's_order": {"agree": 2, "disagree": 0, "too_close_to_tell": 1}, "mean_difference": 1.11, "mean_absolute_difference_as_percent_of_the_mean_size": 25.7, "mean_absolute_difference_in_changes_between_members_as_percent_of_their_mean_size": 16.7}, "HSE06 against r²SCAN+rVV10": {"on_each_member's_sign": {"agree": 3, "disagree": 0}, "on_each_pair's_order": {"agree": 2, "disagree": 0, "too_close_to_tell": 1}, "mean_difference": 1.02, "mean_absolute_difference_as_percent_of_the_mean_size": 23.6, "mean_absolute_difference_in_changes_between_members_as_percent_of_their_mean_size": 10.4}}}, {"quantity": "the crystal's ionisation energy through the film's faces, as their mean, in eV", "methods_and_checks": ["Single points, in VASP unless another code is named, on r²SCAN+rVV10 structures that the learned potential PET-MAD searched, at 0 K with static nuclei. One-shot HSE06 is HSE06's energy and levels on r²SCAN+rVV10's orbitals, without self-consistency. The crystals' ionisation energies in HSE06, one-shot or self-consistent, against 9 from photoemission on oxides and GaN: 7% off on average (our mark is 10%), and 3 are too large in size; the changes between them are 71% off (mark 50%), and 24 of 27 go the right way. This missed our marks. A search with twice the effort, from another seed, found a lower form, by over 0.02 J/m², in 0 of 40 bare films that keep their phase. The largest gain was 0.00 J/m², or 0% of their mean surface energy. The records give the forms so found, but a film with no such start may have missed as much. One-shot gaps are wider than self-consistent ones by 10% in TiO2, 32% in CeO2, and within 5% of them in our other compounds that had both."], "members": [{"member": "HfO2", "note": "A film that we count as having left this phase is 0.12 J/m² lower in r²SCAN+rVV10. Any faces with which it leaves its phase are passed over, so its faces needn't be those that it has at other thicknesses.", "r²SCAN+rVV10": 8.16, "one-shot HSE06": 8.89, "HSE06": 8.89}, {"member": "ZrO2", "note": "It has left its phase, as it was cut. ZrO2's free Pbcn crystal isn't quite a minimum in r²SCAN+rVV10. "}, {"member": "Hf0.5Zr0.5O2", "note": "A film that we count as having left this phase is 0.25 J/m² lower in r²SCAN+rVV10. Any faces with which it leaves its phase are passed over, so its faces needn't be those that it has at other thicknesses.", "r²SCAN+rVV10": 7.97, "one-shot HSE06": 8.72, "HSE06": 8.72}], "agreement": {"margin": 0.05, "all methods": {"on_each_member's_sign": {"agree": 2, "disagree": 0}, "on_each_pair's_order": {"agree": 1, "disagree": 0}}, "one-shot HSE06 against r²SCAN+rVV10": {"on_each_member's_sign": {"agree": 2, "disagree": 0}, "on_each_pair's_order": {"agree": 1, "disagree": 0}, "mean_difference": 0.74, "mean_absolute_difference_as_percent_of_the_mean_size": 9.2, "mean_absolute_difference_in_changes_between_members_as_percent_of_their_mean_size": 10.5}, "HSE06 against r²SCAN+rVV10": {"on_each_member's_sign": {"agree": 2, "disagree": 0}, "on_each_pair's_order": {"agree": 1, "disagree": 0}, "mean_difference": 0.74, "mean_absolute_difference_as_percent_of_the_mean_size": 9.2, "mean_absolute_difference_in_changes_between_members_as_percent_of_their_mean_size": 10.5}}}, {"quantity": "the mean surface stress, in N/m", "methods_and_checks": ["Single points, in VASP unless another code is named, on r²SCAN+rVV10 structures that the learned potential PET-MAD searched, at 0 K with static nuclei. One-shot HSE06 is HSE06's energy and levels on r²SCAN+rVV10's orbitals, without self-consistency. It hasn't been checked against measurements. A search with twice the effort, from another seed, found a lower form, by over 0.02 J/m², in 0 of 40 bare films that keep their phase. The largest gain was 0.00 J/m², or 0% of their mean surface energy. The records give the forms so found, but a film with no such start may have missed as much."], "members": [{"member": "HfO2", "note": "A film that we count as having left this phase is 0.12 J/m² lower in r²SCAN+rVV10. Any faces with which it leaves its phase are passed over, so its faces needn't be those that it has at other thicknesses.", "r²SCAN+rVV10": -2.37}, {"member": "ZrO2", "note": "It has left its phase, as it was cut. ZrO2's free Pbcn crystal isn't quite a minimum in r²SCAN+rVV10. "}, {"member": "Hf0.5Zr0.5O2", "note": "A film that we count as having left this phase is 0.25 J/m² lower in r²SCAN+rVV10. Any faces with which it leaves its phase are passed over, so its faces needn't be those that it has at other thicknesses.", "r²SCAN+rVV10": -2.13}]}]}